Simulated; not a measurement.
{"material": "amorphous Y₀.₆Al₀.₄O₁.₅ on InGaAs₂", "family": "amorphous insulators on silicon, germanium and other cubic channels", "design": {"channel": "InGaAs2", "host": "Y", "guest": "Al", "share": 0.4, "nitrogen": 0}, "what": "one periodic stack of amorphous Y₀.₆Al₀.₄O₁.₅ and InGaAs₂(001), with two interfaces", "formula": "Al24Ga24In24Y36As40O102", "method": "A stack is periodic, with two abrupt interfaces on InGaAs₂(001), and has no native oxide, interlayer, hydrogen or fixed charge. Both of the channel's faces end in Ga and In. The insulator has just enough extra anions to take the electrons of the faces' cut bonds. The channel is an unstrained, ordered cell of eight atoms, and not a random alloy. The insulator was melted and quenched between the faces by the learned potential PET-MAD, with every mass set to 25 u, under restraints that keep the channel whole, its back bonds free of anions, the anions apart and the film unpolarised. Then r²SCAN relaxed it for up to about eight steps at one k-point, with the channel's inner planes held, and lined up the two sides by the potentials at their atoms. The insulator's edges are medians over 6 cells of the glass alone, which PET-MAD quenched and r²SCAN relaxed. They are from PBE0 with 1/ε∞ of exact exchange, in one snapshot of PET-MAD's zero-point and 300 K vibrations. The channel's edges are HSE06's at r²SCAN's lattice, with the valence edge raised as spin–orbit coupling raises r²SCAN's. The code is our DFT code, but for the channel's lattice and spin–orbit shift and the glass's ε∞, which are VASP's.", "check_against_measurements": {"summary": "This method failed its check, against internal photoemission from one group on 12 channels and photoemission from seven groups on silicon. Between channels, a change in the insulator's conduction edge over the channel's valence edge was 0.68 eV off (root mean square), where 0.5 was allowed and predicting no change gives 0.70. A change of insulator was 0.69 eV off for electrons, against 0.64, and 0.87 for holes, against 0.92. Without silica, both were about twice as far off as predicting no change. Against internal photoemission, the conduction edges of insulators other than silica lay 0.5 eV too low on silicon, on average, and 0.5 eV too high on germanium. Barriers for holes were 0.7 eV too high on average, and Al₂O₃'s and HfO₂'s on silicon 0.9 to 2.3 eV too high. Nine of the alloy channels weren't compared, SiGe among them. The channel's gap, which the barrier for electrons subtracts, is unchecked, as are the density, the permittivity and the bonds.", "properties": {}}, "caveats": ["The potential feels no long-range field, and it sets where the ions near the interface end up, and so the interface's dipole. Melting eight pairs again in r²SCAN moved their mean barriers by up to 0.7 eV, and the standard errors leave that out.", "A stack has a gap if r²SCAN gives it over 0.3 eV at its one k-point. The others are averaged in, and the mean is unsound if they are the majority.", "By our own rule, a cell is partly crystallised if its cations' strongest Bragg peak is over half a perfect crystal's. Glassy ones have 0.15 to 0.4 of it, and some lie between.", "The hybrid's gaps of these glasses can miss those of real films by about 2 eV either way. Silica's is 9.9 eV against a measured 8.9 (Afanas'ev and Stesmans, 2000)."], "this_stack": {"electron_barrier_ev": 2.802, "hole_barrier_ev": 2.883, "r2scan_gap_at_one_k_point_ev": 1.602}, "mean_of_all_stacks": {"electron_barrier_ev": 2.941, "hole_barrier_ev": 2.744, "percent_with_a_gap": 100.0}, "partly_crystallised": false, "strongest_bragg_peak_of_the_cations": 0.179, "mean_atom_of_the_channel_faces": {"bonds_to_insulator_anions": 2.125, "bonds_to_insulator_cations": 0.188, "bonds_along_the_face": 0.0, "share_with_under_four_bonds": 0.0}, "largest_force_left_ev_angstrom": 0.536, "quench_ps": 13.8, "structure_from_learned_potential": {"lattice_angstrom": [[11.782, 0.0, 0.0], [0.0, 11.782, 0.0], [0.0, 0.0, 33.484]], "sites_fractional": [["Ga", 0.9913, 0.9998, 0.4389], ["In", 0.2719, 0.279, 0.4395], ["Ga", 0.017, 0.5232, 0.4337], ["In", 0.2502, 0.7315, 0.4404], ["Ga", 0.4953, 0.9925, 0.4339], ["In", 0.7215, 0.2029, 0.4422], ["Ga", 0.502, 0.489, 0.4396], ["In", 0.7728, 0.7846, 0.4393], ["As", 0.1094, 0.3682, 0.3939], ["As", 0.3838, 0.1324, 0.3962], ["As", 0.1186, 0.8724, 0.3997], ["As", 0.3982, 0.627, 0.3955], ["As", 0.6201, 0.3624, 0.3987], ["As", 0.8826, 0.1255, 0.3944], ["As", 0.6185, 0.8735, 0.3932], ["As", 0.8841, 0.6368, 0.3958], ["Ga", 0.9981, 0.2489, 0.3499], ["In", 0.2483, 1.0, 0.3537], ["Ga", 0.0039, 0.7549, 0.3518], ["In", 0.2525, 0.5017, 0.3536], ["Ga", 0.5009, 0.252, 0.3514], ["In", 0.751, 0.0008, 0.3502], ["Ga", 0.5019, 0.7499, 0.3505], ["In", 0.7504, 0.4987, 0.3538], ["As", 0.1151, 0.125, 0.3079], ["As", 0.385, 0.375, 0.3079], ["As", 0.1151, 0.625, 0.3079], ["As", 0.385, 0.875, 0.3079], ["As", 0.6151, 0.125, 0.3079], ["As", 0.885, 0.375, 0.3079], ["As", 0.6151, 0.625, 0.3079], ["As", 0.885, 0.875, 0.3079], ["Ga", 0.0, 0.0, 0.2639], ["In", 0.25, 0.25, 0.2639], ["Ga", 0.0, 0.5, 0.2639], ["In", 0.25, 0.75, 0.2639], ["Ga", 0.5, 0.0, 0.2639], ["In", 0.75, 0.25, 0.2639], ["Ga", 0.5, 0.5, 0.2639], ["In", 0.75, 0.75, 0.2639], ["As", 0.1151, 0.375, 0.2199], ["As", 0.385, 0.125, 0.2199], ["As", 0.1151, 0.875, 0.2199], ["As", 0.385, 0.625, 0.2199], ["As", 0.6151, 0.375, 0.2199], ["As", 0.885, 0.125, 0.2199], ["As", 0.6151, 0.875, 0.2199], ["As", 0.885, 0.625, 0.2199], ["Ga", 0.0, 0.25, 0.1759], ["In", 0.25, 0.0, 0.1759], ["Ga", 0.0, 0.75, 0.1759], ["In", 0.25, 0.5, 0.1759], ["Ga", 0.5, 0.25, 0.1759], ["In", 0.75, 0.0, 0.1759], ["Ga", 0.5, 0.75, 0.1759], ["In", 0.75, 0.5, 0.1759], ["As", 0.1151, 0.125, 0.1319], ["As", 0.385, 0.375, 0.1319], ["As", 0.1151, 0.625, 0.1319], ["As", 0.385, 0.875, 0.1319], ["As", 0.6151, 0.125, 0.1319], ["As", 0.885, 0.375, 0.1319], ["As", 0.6151, 0.625, 0.1319], ["As", 0.885, 0.875, 0.1319], ["Ga", 0.003, 0.0077, 0.0875], ["In", 0.2455, 0.2492, 0.0856], ["Ga", 0.0007, 0.5048, 0.0871], ["In", 0.2474, 0.7507, 0.0861], ["Ga", 0.5049, 0.9996, 0.0879], ["In", 0.7481, 0.2521, 0.0876], ["Ga", 0.4966, 0.5041, 0.0899], ["In", 0.7464, 0.7543, 0.0881], ["As", 0.1148, 0.3835, 0.0404], ["As", 0.3916, 0.1184, 0.0414], ["As", 0.131, 0.8978, 0.0438], ["As", 0.3846, 0.6198, 0.0433], ["As", 0.6263, 0.4006, 0.0465], ["As", 0.8864, 0.1316, 0.0426], ["As", 0.6188, 0.8799, 0.0408], ["As", 0.889, 0.6406, 0.0443], ["Ga", 0.9532, 0.2995, 0.0024], ["In", 0.2897, 0.9739, 0.9912], ["Ga", 0.0098, 0.7732, 0.0047], ["In", 0.2836, 0.471, 0.9958], ["Ga", 0.4936, 0.2802, 0.0138], ["In", 0.7835, 0.9781, 0.999], ["Ga", 0.5011, 0.7463, 0.0001], ["In", 0.7405, 0.5519, 0.9969], ["Y", 0.6992, 0.6937, 0.7911], ["Al", 0.2213, 0.545, 0.8137], ["Y", 0.5293, 0.924, 0.7677], ["Y", 0.0868, 0.4663, 0.6977], ["Al", 0.4929, 0.3271, 0.9268], ["O", 0.958, 0.7227, 0.5255], ["O", 0.5533, 0.0643, 0.7199], ["O", 0.0129, 0.3158, 0.7375], ["O", 0.4106, 0.3429, 0.9729], ["Y", 0.4131, 0.4746, 0.7546], ["O", 0.8956, 0.5567, 0.5995], ["O", 0.4944, 0.2106, 0.8934], ["O", 0.3966, 0.9035, 0.4607], ["Y", 0.9056, 0.5521, 0.5328], ["Al", 0.6863, 0.8896, 0.867], ["O", 0.9199, 0.5068, 0.8438], ["O", 0.2501, 0.7231, 0.6699], ["O", 0.4083, 0.5794, 0.6157], ["Al", 0.9149, 0.8937, 0.8298], ["Al", 0.1389, 0.633, 0.9361], ["O", 0.273, 0.1102, 0.8672], ["O", 0.1642, 0.1674, 0.789], ["Al", 0.5874, 0.68, 0.7097], ["O", 0.7233, 0.0186, 0.5427], ["O", 0.8158, 0.9703, 0.8596], ["Y", 0.8379, 0.3747, 0.6382], ["O", 0.078, 0.0356, 0.7242], ["Y", 0.4511, 0.1619, 0.5889], ["O", 0.0943, 0.6208, 0.7345], ["Al", 0.6151, 0.6523, 0.5136], ["O", 0.6024, 0.9909, 0.8911], ["Y", 0.9258, 0.9269, 0.7259], ["Al", 0.2134, 0.0577, 0.9106], ["O", 0.4976, 0.3448, 0.6041], ["Y", 0.6032, 0.6286, 0.9078], ["O", 0.6319, 0.2979, 0.9461], ["O", 0.1487, 0.5818, 0.4525], ["O", 0.9408, 0.4606, 0.4771], ["O", 0.8862, 0.502, 0.692], ["O", 0.5077, 0.3408, 0.7176], ["Y", 0.4404, 0.0338, 0.8637], ["Y", 0.2558, 0.4936, 0.5023], ["Y", 0.1348, 0.7323, 0.5421], ["Y", 0.8771, 0.6668, 0.8793], ["O", 0.7602, 0.3545, 0.5769], ["O", 0.0061, 0.297, 0.9511], ["Y", 0.4218, 0.9783, 0.679], ["O", 0.6015, 0.0759, 0.4663], ["Y", 0.1241, 0.0791, 0.5369], ["O", 0.2779, 0.6979, 0.5011], ["O", 0.7977, 0.5291, 0.7741], ["Y", 0.1017, 0.3883, 0.5957], ["O", 0.7319, 0.7745, 0.8971], ["Y", 0.7025, 0.423, 0.7292], ["O", 0.5798, 0.2115, 0.5387], ["Al", 0.3639, 0.6261, 0.6653], ["O", 0.7273, 0.9222, 0.6536], ["Y", 1.0, 0.2827, 0.484], ["O", 0.8948, 0.7179, 0.6531], ["Al", 0.9667, 0.0554, 0.6169], ["O", 0.186, 0.8922, 0.7853], ["Y", 0.5959, 0.397, 0.5465], ["Y", 0.3687, 0.8659, 0.5214], ["O", 0.4706, 0.7125, 0.6824], ["O", 0.187, 0.3119, 0.493], ["O", 0.5845, 0.5311, 0.484], ["O", 0.482, 0.4624, 0.9061], ["Al", 0.2316, 0.082, 0.6269], ["O", 0.6849, 0.5864, 0.8481], ["O", 0.7389, 0.2942, 0.6825], ["O", 0.4049, 0.3263, 0.7958], ["O", 0.9612, 0.0177, 0.5653], ["O", 0.0053, 0.8497, 0.87], ["O", 0.23, 0.1549, 0.951], ["O", 0.8811, 0.9115, 0.4638], ["Y", 0.6812, 0.1525, 0.9032], ["Al", 0.7574, 0.3763, 0.9385], ["O", 0.827, 0.3799, 0.9853], ["Y", 0.2694, 0.2862, 0.8401], ["Y", 0.722, 0.6529, 0.611], ["O", 0.0537, 0.0979, 0.4759], ["O", 0.1166, 0.6829, 0.9834], ["Al", 0.355, 0.544, 0.9], ["O", 0.8511, 0.1516, 0.6245], ["Al", 0.8508, 0.8566, 0.6371], ["O", 0.1033, 0.5288, 0.5469], ["O", 0.3134, 0.6175, 0.7793], ["O", 0.5674, 0.7558, 0.6068], ["O", 0.6787, 0.3198, 0.7831], ["O", 0.4022, 0.8302, 0.9688], ["O", 0.5493, 0.0557, 0.6302], ["Y", 0.8234, 0.1896, 0.5568], ["O", 0.2512, 0.9317, 0.9325], ["O", 0.2483, 0.5234, 0.9385], ["Y", 0.8567, 0.8785, 0.5283], ["O", 0.2266, 0.3214, 0.7185], ["O", 0.2723, 0.1146, 0.5768], ["O", 0.4979, 0.0701, 0.8057], ["O", 0.7887, 0.0634, 0.9444], ["O", 0.7178, 0.7523, 0.4974], ["Al", 0.8434, 0.6434, 0.6966], ["O", 0.0097, 0.3323, 0.65], ["O", 0.1843, 0.9096, 0.5279], ["O", 0.959, 0.944, 0.6517], ["O", 0.6996, 0.6233, 0.6789], ["Al", 0.3395, 0.8029, 0.9173], ["O", 0.8437, 0.0801, 0.7139], ["O", 0.3532, 0.8693, 0.8683], ["O", 0.8151, 0.231, 0.4928], ["O", 0.2728, 0.3703, 0.616], ["O", 0.4941, 0.7178, 0.5346], ["Y", 0.929, 0.9648, 0.917], ["O", 0.4018, 0.464, 0.544], ["Y", 0.1815, 0.811, 0.847], ["O", 0.8682, 0.7525, 0.818], ["O", 0.2614, 0.9406, 0.6397], ["O", 0.8038, 0.3209, 0.8911], ["Al", 0.222, 0.8019, 0.6269], ["O", 0.8725, 0.7352, 0.7361], ["O", 0.6323, 0.7917, 0.7398], ["Al", 0.3862, 0.4422, 0.5946], ["Y", 0.9923, 0.1827, 0.6941], ["Al", 0.1122, 0.2208, 0.9293], ["Al", 0.1436, 0.2954, 0.7618], ["Y", 0.2432, 0.753, 0.7406], ["Al", 0.1164, 0.0258, 0.7754], ["Y", 0.5305, 0.2179, 0.7687], ["O", 0.3148, 0.7713, 0.5847], ["Y", 0.6306, 0.9242, 0.5947], ["O", 0.3449, 0.1438, 0.6543], ["O", 0.0889, 0.7564, 0.6062], ["Y", 0.7563, 0.4289, 0.8296], ["O", 0.1358, 0.3085, 0.8871], ["O", 0.0043, 0.2599, 0.5493], ["O", 0.2105, 0.7259, 0.9049], ["O", 0.3725, 0.4173, 0.4563], ["O", 0.5755, 0.5689, 0.7465], ["O", 0.3379, 0.5062, 0.6935], ["Y", 0.6996, 0.1067, 0.6761], ["O", 0.0917, 0.1233, 0.6313], ["O", 0.0994, 0.5384, 0.6382], ["O", 0.0633, 0.0852, 0.909], ["O", 0.3787, 0.8883, 0.7325], ["O", 0.0118, 0.5835, 0.9153], ["Y", 0.9685, 0.6139, 0.7823], ["O", 0.2926, 0.4944, 0.856], ["O", 0.6243, 0.845, 0.8216], ["O", 0.4246, 0.6767, 0.9068], ["O", 0.4957, 0.9968, 0.5468], ["Y", 0.3619, 0.3218, 0.6763], ["Al", 0.0042, 0.6416, 0.6241], ["Y", 0.9898, 0.412, 0.8946], ["O", 0.1719, 0.4089, 0.796], ["O", 0.915, 0.8672, 0.9739], ["Al", 0.446, 0.6974, 0.5843], ["O", 0.7533, 0.5249, 0.9315], ["O", 0.7978, 0.8154, 0.5892], ["O", 0.6873, 0.575, 0.5527], ["Al", 0.5993, 0.0742, 0.5191], ["O", 0.9742, 0.9689, 0.7904], ["O", 0.6064, 0.6566, 0.9747], ["O", 0.1188, 0.651, 0.8217]]}, "structure_after_r2scan": {"lattice_angstrom": [[11.782, 0.0, 0.0], [0.0, 11.782, 0.0], [0.0, 0.0, 33.484]], "sites_fractional": [["Ga", 0.9819, 0.993, 0.439], ["In", 0.264, 0.2728, 0.4397], ["Ga", 0.01, 0.5171, 0.4351], ["In", 0.2434, 0.7257, 0.4419], ["Ga", 0.4869, 0.9831, 0.4349], ["In", 0.7121, 0.1941, 0.4428], ["Ga", 0.4925, 0.4842, 0.4394], ["In", 0.7649, 0.777, 0.4395], ["As", 0.1059, 0.3665, 0.3939], ["As", 0.3803, 0.1275, 0.397], ["As", 0.1137, 0.8678, 0.4004], ["As", 0.3923, 0.6249, 0.396], ["As", 0.6149, 0.3579, 0.3995], ["As", 0.8773, 0.1236, 0.3947], ["As", 0.6129, 0.8689, 0.3934], ["As", 0.8808, 0.6331, 0.3959], ["Ga", 0.9949, 0.2461, 0.3502], ["In", 0.2445, 0.996, 0.3542], ["Ga", 0.0013, 0.7521, 0.352], ["In", 0.2495, 0.499, 0.3535], ["Ga", 0.4978, 0.2483, 0.3517], ["In", 0.7472, 0.9969, 0.3506], ["Ga", 0.4981, 0.7466, 0.3504], ["In", 0.7469, 0.4946, 0.3544], ["As", 0.1151, 0.125, 0.3079], ["As", 0.385, 0.375, 0.3079], ["As", 0.1151, 0.625, 0.3079], ["As", 0.385, 0.875, 0.3079], ["As", 0.6151, 0.125, 0.3079], ["As", 0.885, 0.375, 0.3079], ["As", 0.6151, 0.625, 0.3079], ["As", 0.885, 0.875, 0.3079], ["Ga", 0.0, 0.0, 0.2639], ["In", 0.25, 0.25, 0.2639], ["Ga", 0.0, 0.5, 0.2639], ["In", 0.25, 0.75, 0.2639], ["Ga", 0.5, 0.0, 0.2639], ["In", 0.75, 0.25, 0.2639], ["Ga", 0.5, 0.5, 0.2639], ["In", 0.75, 0.75, 0.2639], ["As", 0.1151, 0.375, 0.2199], ["As", 0.385, 0.125, 0.2199], ["As", 0.1151, 0.875, 0.2199], ["As", 0.385, 0.625, 0.2199], ["As", 0.6151, 0.375, 0.2199], ["As", 0.885, 0.125, 0.2199], ["As", 0.6151, 0.875, 0.2199], ["As", 0.885, 0.625, 0.2199], ["Ga", 0.0, 0.25, 0.1759], ["In", 0.25, 0.0, 0.1759], ["Ga", 0.0, 0.75, 0.1759], ["In", 0.25, 0.5, 0.1759], ["Ga", 0.5, 0.25, 0.1759], ["In", 0.75, 0.0, 0.1759], ["Ga", 0.5, 0.75, 0.1759], ["In", 0.75, 0.5, 0.1759], ["As", 0.1151, 0.125, 0.1319], ["As", 0.385, 0.375, 0.1319], ["As", 0.1151, 0.625, 0.1319], ["As", 0.385, 0.875, 0.1319], ["As", 0.6151, 0.125, 0.1319], ["As", 0.885, 0.375, 0.1319], ["As", 0.6151, 0.625, 0.1319], ["As", 0.885, 0.875, 0.1319], ["Ga", 0.0028, 0.0058, 0.0883], ["In", 0.2501, 0.2445, 0.0849], ["Ga", 0.9995, 0.5032, 0.0879], ["In", 0.2457, 0.7524, 0.0861], ["Ga", 0.5028, 0.0004, 0.0871], ["In", 0.7476, 0.2513, 0.0878], ["Ga", 0.4926, 0.507, 0.0896], ["In", 0.7473, 0.7513, 0.088], ["As", 0.1058, 0.3754, 0.043], ["As", 0.3957, 0.1181, 0.0389], ["As", 0.1304, 0.9002, 0.0439], ["As", 0.3753, 0.6168, 0.0427], ["As", 0.6226, 0.4006, 0.0481], ["As", 0.8807, 0.1216, 0.0437], ["As", 0.6128, 0.8727, 0.0416], ["As", 0.8865, 0.6329, 0.0438], ["Ga", 0.9462, 0.2862, 0.0042], ["In", 0.2835, 0.976, 0.988], ["Ga", 0.0107, 0.7686, 0.0074], ["In", 0.2663, 0.4656, 0.9975], ["Ga", 0.5036, 0.2799, 0.009], ["In", 0.7826, 0.961, 0.0012], ["Ga", 0.4922, 0.7431, 0.9998], ["In", 0.7294, 0.5445, 0.9983], ["Y", 0.6926, 0.6617, 0.7929], ["Al", 0.2079, 0.5203, 0.8118], ["Y", 0.5288, 0.9012, 0.7653], ["Y", 0.0723, 0.4573, 0.6979], ["Al", 0.4605, 0.3078, 0.9294], ["O", 0.9438, 0.7094, 0.5278], ["O", 0.5501, 0.0435, 0.7193], ["O", 0.9532, 0.2987, 0.7442], ["O", 0.3869, 0.3366, 0.9764], ["Y", 0.4185, 0.4575, 0.7517], ["O", 0.8819, 0.5437, 0.6012], ["O", 0.4698, 0.1846, 0.8998], ["O", 0.3896, 0.8942, 0.4626], ["Y", 0.8911, 0.5392, 0.5338], ["Al", 0.6755, 0.8666, 0.8662], ["O", 0.8975, 0.4613, 0.861], ["O", 0.2511, 0.7051, 0.6701], ["O", 0.3926, 0.5577, 0.6196], ["Al", 0.9103, 0.87, 0.8307], ["Al", 0.1234, 0.6315, 0.9388], ["O", 0.2537, 0.0829, 0.8638], ["O", 0.1279, 0.1476, 0.7906], ["Al", 0.58, 0.6289, 0.7136], ["O", 0.711, 0.0043, 0.5439], ["O", 0.8091, 0.9382, 0.8613], ["Y", 0.8199, 0.361, 0.638], ["O", 0.0658, 0.0146, 0.7233], ["Y", 0.4394, 0.1505, 0.5887], ["O", 0.0849, 0.6173, 0.7328], ["Al", 0.605, 0.6439, 0.5146], ["O", 0.5901, 0.972, 0.8874], ["Y", 0.9142, 0.909, 0.7227], ["Al", 0.1948, 0.0307, 0.9075], ["O", 0.4915, 0.331, 0.6005], ["Y", 0.5782, 0.6079, 0.9099], ["O", 0.5963, 0.2808, 0.9573], ["O", 0.1374, 0.5802, 0.4558], ["O", 0.9312, 0.4524, 0.4775], ["O", 0.8766, 0.4932, 0.6957], ["O", 0.447, 0.2986, 0.7178], ["Y", 0.4265, 0.0148, 0.8617], ["Y", 0.248, 0.4845, 0.503], ["Y", 0.123, 0.7171, 0.5421], ["Y", 0.8424, 0.6284, 0.8833], ["O", 0.7486, 0.3438, 0.5768], ["O", 0.0182, 0.2873, 0.9559], ["Y", 0.4137, 0.9716, 0.6784], ["O", 0.5935, 0.0659, 0.467], ["Y", 0.1116, 0.0641, 0.5363], ["O", 0.2736, 0.6877, 0.5024], ["O", 0.8145, 0.5022, 0.7859], ["Y", 0.0877, 0.3757, 0.5953], ["O", 0.7041, 0.7499, 0.898], ["Y", 0.7701, 0.3757, 0.7401], ["O", 0.5729, 0.1983, 0.5388], ["Al", 0.3335, 0.5819, 0.6684], ["O", 0.7145, 0.9086, 0.6534], ["Y", 0.9914, 0.2749, 0.485], ["O", 0.8825, 0.7075, 0.6543], ["Al", 0.9534, 0.0444, 0.6155], ["O", 0.1796, 0.8731, 0.7834], ["Y", 0.5852, 0.3849, 0.5451], ["Y", 0.3569, 0.854, 0.5235], ["O", 0.4392, 0.6079, 0.703], ["O", 0.179, 0.3035, 0.4935], ["O", 0.5718, 0.5246, 0.4847], ["O", 0.4536, 0.4397, 0.9067], ["Al", 0.2192, 0.0581, 0.624], ["O", 0.6706, 0.5584, 0.8517], ["O", 0.7303, 0.2793, 0.6847], ["O", 0.3949, 0.3122, 0.7982], ["O", 0.9471, 0.006, 0.5642], ["O", 0.0187, 0.8601, 0.8671], ["O", 0.2321, 0.1252, 0.9493], ["O", 0.8735, 0.9031, 0.4642], ["Y", 0.6515, 0.1272, 0.9121], ["Al", 0.7295, 0.3544, 0.9428], ["O", 0.8183, 0.358, 0.9848], ["Y", 0.2493, 0.2613, 0.8368], ["Y", 0.7059, 0.6393, 0.6113], ["O", 0.0449, 0.0902, 0.476], ["O", 0.1209, 0.6793, 0.9868], ["Al", 0.327, 0.5234, 0.9006], ["O", 0.8398, 0.1416, 0.6242], ["Al", 0.8365, 0.8438, 0.6358], ["O", 0.0911, 0.5157, 0.5478], ["O", 0.3051, 0.5878, 0.7789], ["O", 0.5442, 0.7404, 0.6146], ["O", 0.6754, 0.2874, 0.7875], ["O", 0.397, 0.828, 0.9671], ["O", 0.538, 0.043, 0.6299], ["Y", 0.8091, 0.1782, 0.5563], ["O", 0.2282, 0.9078, 0.9325], ["O", 0.2147, 0.5044, 0.9385], ["Y", 0.8438, 0.8666, 0.5283], ["O", 0.1505, 0.27, 0.7152], ["O", 0.263, 0.092, 0.5748], ["O", 0.4774, 0.048, 0.8024], ["O", 0.7774, 0.04, 0.9462], ["O", 0.7056, 0.7448, 0.4974], ["Al", 0.8253, 0.632, 0.6965], ["O", 0.993, 0.3221, 0.6503], ["O", 0.1707, 0.8942, 0.528], ["O", 0.9455, 0.9315, 0.6493], ["O", 0.6858, 0.6089, 0.6766], ["Al", 0.3247, 0.787, 0.9186], ["O", 0.8357, 0.0644, 0.7126], ["O", 0.3478, 0.8489, 0.8694], ["O", 0.8062, 0.2233, 0.4931], ["O", 0.2609, 0.3468, 0.614], ["O", 0.4907, 0.7113, 0.5395], ["Y", 0.9214, 0.9479, 0.9169], ["O", 0.3909, 0.4621, 0.5458], ["Y", 0.1782, 0.7913, 0.8452], ["O", 0.8635, 0.7258, 0.8241], ["O", 0.2501, 0.9204, 0.6395], ["O", 0.7479, 0.2853, 0.8966], ["Al", 0.2128, 0.7814, 0.6274], ["O", 0.8498, 0.7168, 0.7385], ["O", 0.6093, 0.749, 0.7414], ["Al", 0.376, 0.4234, 0.5954], ["Y", 0.9869, 0.169, 0.693], ["Al", 0.1141, 0.2015, 0.9321], ["Al", 0.0904, 0.2738, 0.7646], ["Y", 0.2446, 0.731, 0.7398], ["Al", 0.0987, 0.0012, 0.7748], ["Y", 0.518, 0.2004, 0.7689], ["O", 0.3006, 0.7503, 0.5849], ["Y", 0.6122, 0.9064, 0.5948], ["O", 0.3288, 0.1231, 0.6519], ["O", 0.078, 0.7412, 0.6071], ["Y", 0.7396, 0.393, 0.8383], ["O", 0.1421, 0.2879, 0.8903], ["O", 0.9919, 0.2506, 0.55], ["O", 0.1972, 0.7076, 0.9039], ["O", 0.3651, 0.4102, 0.4571], ["O", 0.6007, 0.5205, 0.7505], ["O", 0.2723, 0.4674, 0.694], ["Y", 0.6912, 0.0931, 0.6753], ["O", 0.0817, 0.1083, 0.6292], ["O", 0.0867, 0.5268, 0.6389], ["O", 0.0504, 0.0745, 0.9129], ["O", 0.3804, 0.8637, 0.7286], ["O", 0.9902, 0.5889, 0.9218], ["Y", 0.9636, 0.611, 0.7815], ["O", 0.2655, 0.4723, 0.8565], ["O", 0.6227, 0.823, 0.8193], ["O", 0.4007, 0.6526, 0.9114], ["O", 0.4843, 0.9854, 0.5476], ["Y", 0.3043, 0.2884, 0.68], ["Al", 0.9905, 0.6292, 0.6247], ["Y", 0.0143, 0.4124, 0.9048], ["O", 0.1458, 0.3885, 0.7932], ["O", 0.9131, 0.8549, 0.9751], ["Al", 0.4313, 0.6778, 0.5875], ["O", 0.7261, 0.5027, 0.9345], ["O", 0.7795, 0.8002, 0.5889], ["O", 0.6783, 0.5633, 0.5526], ["Al", 0.5889, 0.0605, 0.5196], ["O", 0.9587, 0.9376, 0.7875], ["O", 0.5947, 0.6482, 0.9757], ["O", 0.11, 0.6299, 0.8212]]}, "definitions": "The barrier for holes is the channel's valence edge less the insulator's, and that for electrons is the insulator's conduction edge less the channel's. By our own rule, the glass's valence edge passes over one filled level for every 20 anions, which in oxides usually puts it 0.2 to 0.7 eV under the highest, and with nitrogen can put it further. Its conduction edge passes over up to as many empty levels that are spread over fewer than ten atoms.", "run_times": ["r²SCAN and HSE06 on the channel's crystal in our DFT code (8 atoms): 279 s on 16 vCPUs (AMD EPYC).", "melt, quench and vibrations of the glass with PET-MAD, 6 runs (105 atoms): 1,989 to 2,184 s each on 4 vCPUs (AMD EPYC).", "r²SCAN relaxation of the glass in our DFT code, 6 runs (105 atoms): 94 to 702 s each on 16 vCPUs (AMD EPYC, Intel Xeon).", "levels of the glass in our DFT code, once with HSE06 and twice with dielectric-dependent PBE0, 6 runs (105 atoms): 182 to 399 s each on 16 vCPUs (AMD EPYC, Intel Xeon).", "melt and quench of the insulator on the channel with PET-MAD, 10 runs (250 atoms): 580 to 1,477 s each on 16 vCPUs (AMD EPYC, Intel Xeon).", "r²SCAN relaxation of the stack in our DFT code, 10 runs (250 atoms): 244 to 751 s each on 16 vCPUs (AMD EPYC, Intel Xeon)."]}